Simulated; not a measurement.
{"material": "amorphous Ge₃₀Se₆₁Te₉", "nominal_atomic_percent": {"Ge": 30.0, "Se": 61.0, "Te": 9.0}, "how_its_cells_were_made": "A learned potential (a NEP) cooled 6 melts of about 100 atoms (starting temperature 1200 K) at 0.7 K/ps, under 0.3 GPa, and another, PET-MAD, annealed them. VASP, in r²SCAN+rVV10 without spin, then relaxed each glass's atoms and volume at 0 K. The melts were cooled under a load, which was chosen to bring six trial glasses near their measured densities. So fast a quench leaves more disorder than a real glass has, and the composition may really crystallise or unmix.", "cell": "Number 1 of 6. One cell's values scatter about the glass's.", "atoms_in_the_cell": {"Ge": 30, "Se": 61, "Te": 9}, "structure": {"method": "A learned potential's quench, last relaxed in r²SCAN+rVV10 by our DFT code.", "cubic_cell_side_angstrom": 14.507, "positions_angstrom": {"Ge": [[12.35, 12.45, 7.3], [1.29, 12.06, 8.2], [0.8, 1.43, 1.49], [4.72, 3.36, 6.72], [7.23, 0.78, 5.56], [10.09, 13.2, 4.85], [10.28, 0.47, 0.4], [1.87, 3.58, 4.29], [6.32, 4.79, 13.77], [12.37, 2.82, 0.01], [8.86, 10.25, 13.24], [0.92, 13.56, 13.39], [8.53, 11.09, 10.41], [8.72, 6.1, 1.21], [11.0, 8.44, 11.1], [4.5, 6.3, 7.66], [4.07, 9.85, 7.72], [1.34, 9.69, 2.04], [3.01, 12.85, 1.65], [9.51, 11.45, 1.83], [13.63, 14.26, 10.09], [8.19, 4.14, 8.89], [7.46, 1.96, 13.18], [6.48, 14.0, 10.48], [11.02, 5.1, 3.71], [3.5, 13.77, 11.22], [10.92, 4.45, 7.23], [12.75, 6.19, 9.97], [2.18, 6.71, 3.93], [4.62, 14.14, 4.12]], "Se": [[11.55, 13.56, 9.23], [6.65, 2.16, 7.5], [2.7, 4.86, 2.46], [13.26, 14.03, 5.75], [1.22, 5.39, 5.67], [3.84, 4.3, 8.75], [7.3, 9.45, 11.66], [8.1, 1.15, 11.02], [5.27, 5.36, 5.59], [12.9, 5.72, 7.7], [11.01, 9.69, 2.33], [2.72, 7.89, 7.41], [11.63, 5.09, 14.47], [11.49, 1.8, 1.97], [6.24, 1.54, 3.62], [6.18, 5.88, 1.32], [4.41, 10.23, 10.06], [10.55, 6.09, 10.87], [8.27, 12.41, 3.57], [10.83, 8.95, 13.41], [13.3, 8.41, 10.53], [0.62, 3.26, 9.8], [2.03, 0.8, 12.24], [6.19, 13.24, 5.92], [8.57, 4.06, 13.33], [14.04, 14.07, 0.72], [11.93, 3.55, 5.24], [14.19, 9.73, 0.29], [11.19, 1.43, 12.92], [10.16, 9.78, 9.3], [9.6, 0.77, 5.84], [10.32, 2.88, 8.86], [4.51, 0.31, 9.37], [12.66, 5.6, 2.0], [12.22, 13.23, 3.78], [0.82, 14.38, 8.4], [11.08, 12.71, 0.6], [13.95, 12.55, 11.78], [1.46, 11.82, 3.15], [8.91, 5.6, 7.04], [7.44, 12.5, 8.88], [5.23, 12.58, 2.16], [13.34, 1.98, 10.78], [0.07, 2.1, 3.65], [3.08, 2.02, 5.65], [2.55, 11.93, 13.99], [10.42, 11.44, 6.44], [9.4, 12.33, 12.23], [0.01, 5.04, 11.17], [0.24, 3.08, 14.36], [5.43, 13.1, 12.42], [8.9, 4.46, 3.0], [7.93, 0.46, 0.48], [5.22, 2.68, 13.51], [0.34, 8.17, 3.59], [3.04, 11.71, 6.66], [10.92, 7.22, 4.86], [5.77, 6.25, 11.94], [3.06, 0.76, 1.48], [7.65, 10.44, 0.73], [13.9, 10.71, 7.84]], "Te": [[6.47, 7.5, 8.88], [4.24, 8.34, 3.93], [2.19, 11.37, 10.63], [3.62, 8.61, 1.27], [2.2, 8.22, 12.47], [6.47, 9.35, 6.84], [0.14, 7.34, 14.14], [3.29, 5.84, 11.64], [9.18, 8.22, 3.35]]}}, "density": {"method": "The volume that VASP's r²SCAN+rVV10 gave after the learned potential's quench.", "known_error": "It was about 4% under the measured density in 32 chalcogenide glasses and films.", "g_per_cm3": 4.43}, "thermal_conductivity": {"method": "Calculated by the harmonic theory of Allen and Feldman, in r²SCAN+rVV10 without spin, by our plane-wave PAW DFT code. That relaxed the cell's atoms again at its volume, to 0.003 eV/Å, and found its force constants by perturbation theory, at 300 eV and Γ. They were interpolated to 4×4×4 wavevectors, with the long-ranged forces of the Born charges. A mode's diffusivity sums its couplings to the others by the heat flux, and we gave that sum's delta function a Gaussian's standard deviation of 0.39 meV, which is four spacings of the lower half of the modes. The modes have Bose–Einstein statistics, and the structure is frozen at every temperature. Anharmonicity, the long free paths of sound waves, any electrons' heat and a film's interfaces are left out.", "known_error": "It usually reads low, and it failed its check on changes. For about 35 chalcogenide glasses and films at room temperature, it gave a median of about 0.75 of the measured value, and 0.6 to 1.15 for eight in ten. Most bulk selenides read about 0.7, as did Ge₂Sb₂Te₅, the best-measured film, while one laboratory's films and two Te-rich glasses mostly read high. It followed the changes among bulk Ge–Ga–Se glasses, but among like tellurides it did worse than assuming none. Other temperatures are unchecked, and many such glasses soften or crystallise below 600 K.", "at_300_k_w_per_m_k": 0.147, "along_x_y_and_z_at_300_k_w_per_m_k": [0.143, 0.149, 0.151], "by_temperature_w_per_m_k": {"100 K": 0.131, "150 K": 0.14, "200 K": 0.144, "250 K": 0.146, "300 K": 0.147, "400 K": 0.149, "500 K": 0.149, "600 K": 0.15}}, "dielectric_response": {"method": "Perturbation theory in r²SCAN+rVV10 by our DFT code, on one shifted k-point, with the ions' part from the harmonic modes at Γ. One soft mode can dominate that part in a cell.", "known_error": "These weren't checked against measurements, and defect levels in a quenched cell's gap can inflate them. In 99 chalcogenide cells the electronic constant was a median 6% above that of a method in VASP, and the static one 9%.", "electronic_dielectric_constant": 7.03, "static_dielectric_constant": 9.57, "mean_born_charges_e": {"Ge": 2.35, "Se": -1.17, "Te": 0.14}}, "run_times": ["r²SCAN+rVV10 relaxation, perturbation theory with a field and Allen–Feldman sums in our DFT code (100 atoms): 1,163 s on 16 vCPUs (AMD EPYC)."]}